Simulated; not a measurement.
{"formula": "C15H15ClO6", "space_group": "P2_1", "property": "electric field gradients and quadrupole couplings", "method": {"name": "r²SCAN+rVV10", "program": "dft", "known_error": "In our tests on 74 crystals, 83 quadrupole couplings of various elements lay typically 10% from the measured ones, and within 25% four times in five, though small ones can be far off."}, "notes": ["The gradients are for atoms at rest. Vzz is the tensor's principal value of largest size. A coupling is the size of eQVzz/h, for the isotope's tabulated quadrupole moment Q (Stone, IAEA, INDC(NDS)-0833, 2021). A site's number counts its element's sites in the structure's order.", "Our tests had no ²H. Where water or a CH₃, NH₃ or NH₄ group turns, a measured coupling is an average, and can be far smaller.", "The remaining notes are on the crystal's structure and ground state.", "In a crystal of molecules, the gap in r²SCAN+rVV10 was typically 35 to 45% narrower than by G₀W₀ in our tests."], "caution": "Some of these results are doubtful; see the notes after them.", "values": {"sites": {"C1": {"Vzz_1e21_V_per_m2": 2.56, "asymmetry": 0.25}, "C2": {"Vzz_1e21_V_per_m2": 2.87, "asymmetry": 0.01}, "C3": {"Vzz_1e21_V_per_m2": 2.73, "asymmetry": 0.23}, "C4": {"Vzz_1e21_V_per_m2": -3.66, "asymmetry": 0.77}, "C5": {"Vzz_1e21_V_per_m2": 0.88, "asymmetry": 0.24}, "C6": {"Vzz_1e21_V_per_m2": 2.89, "asymmetry": 0.06}, "C7": {"Vzz_1e21_V_per_m2": 2.3, "asymmetry": 0.64}, "C8": {"Vzz_1e21_V_per_m2": 3.2, "asymmetry": 1.0}, "C9": {"Vzz_1e21_V_per_m2": 5.37, "asymmetry": 0.16}, "C10": {"Vzz_1e21_V_per_m2": -1.35, "asymmetry": 0.81}, "C11": {"Vzz_1e21_V_per_m2": -1.04, "asymmetry": 0.54}, "C12": {"Vzz_1e21_V_per_m2": 5.14, "asymmetry": 0.06}, "C13": {"Vzz_1e21_V_per_m2": 3.38, "asymmetry": 0.93}, "C14": {"Vzz_1e21_V_per_m2": 4.26, "asymmetry": 0.36}, "C15": {"Vzz_1e21_V_per_m2": -3.6, "asymmetry": 0.9}, "H1": {"Vzz_1e21_V_per_m2": 2.88, "asymmetry": 0.08, "isotope": "2H", "quadrupole_coupling_size_MHz": 0.199, "highest_NQR_line_MHz": 0.153}, "H2": {"Vzz_1e21_V_per_m2": 2.85, "asymmetry": 0.08, "isotope": "2H", "quadrupole_coupling_size_MHz": 0.197, "highest_NQR_line_MHz": 0.152}, "H3": {"Vzz_1e21_V_per_m2": 2.8, "asymmetry": 0.03, "isotope": "2H", "quadrupole_coupling_size_MHz": 0.193, "highest_NQR_line_MHz": 0.146}, "H4": {"Vzz_1e21_V_per_m2": 2.79, "asymmetry": 0.02, "isotope": "2H", "quadrupole_coupling_size_MHz": 0.193, "highest_NQR_line_MHz": 0.146}, "H5": {"Vzz_1e21_V_per_m2": 2.79, "asymmetry": 0.03, "isotope": "2H", "quadrupole_coupling_size_MHz": 0.193, "highest_NQR_line_MHz": 0.146}, "H6": {"Vzz_1e21_V_per_m2": 2.87, "asymmetry": 0.07, "isotope": "2H", "quadrupole_coupling_size_MHz": 0.198, "highest_NQR_line_MHz": 0.152}, "H7": {"Vzz_1e21_V_per_m2": 2.78, "asymmetry": 0.1, "isotope": "2H", "quadrupole_coupling_size_MHz": 0.192, "highest_NQR_line_MHz": 0.148}, "H8": {"Vzz_1e21_V_per_m2": 2.73, "asymmetry": 0.07, "isotope": "2H", "quadrupole_coupling_size_MHz": 0.189, "highest_NQR_line_MHz": 0.145}, "H9": {"Vzz_1e21_V_per_m2": 2.65, "asymmetry": 0.01, "isotope": "2H", "quadrupole_coupling_size_MHz": 0.183, "highest_NQR_line_MHz": 0.138}, "H10": {"Vzz_1e21_V_per_m2": 2.73, "asymmetry": 0.09, "isotope": "2H", "quadrupole_coupling_size_MHz": 0.189, "highest_NQR_line_MHz": 0.146}, "H11": {"Vzz_1e21_V_per_m2": 2.67, "asymmetry": 0.09, "isotope": "2H", "quadrupole_coupling_size_MHz": 0.184, "highest_NQR_line_MHz": 0.142}, "H12": {"Vzz_1e21_V_per_m2": 2.72, "asymmetry": 0.1, "isotope": "2H", "quadrupole_coupling_size_MHz": 0.188, "highest_NQR_line_MHz": 0.146}, "H13": {"Vzz_1e21_V_per_m2": 2.6, "asymmetry": 0.01, "isotope": "2H", "quadrupole_coupling_size_MHz": 0.18, "highest_NQR_line_MHz": 0.135}, "H14": {"Vzz_1e21_V_per_m2": 2.82, "asymmetry": 0.08, "isotope": "2H", "quadrupole_coupling_size_MHz": 0.195, "highest_NQR_line_MHz": 0.15}, "H15": {"Vzz_1e21_V_per_m2": 2.68, "asymmetry": 0.05, "isotope": "2H", "quadrupole_coupling_size_MHz": 0.185, "highest_NQR_line_MHz": 0.141}, "O1": {"Vzz_1e21_V_per_m2": -15.4, "asymmetry": 0.1, "isotope": "17O", "quadrupole_coupling_size_MHz": 9.55, "highest_NQR_line_MHz": 2.86}, "O2": {"Vzz_1e21_V_per_m2": -14.5, "asymmetry": 0.05, "isotope": "17O", "quadrupole_coupling_size_MHz": 8.98, "highest_NQR_line_MHz": 2.69}, "O3": {"Vzz_1e21_V_per_m2": 15.3, "asymmetry": 0.4, "isotope": "17O", "quadrupole_coupling_size_MHz": 9.47, "highest_NQR_line_MHz": 2.76}, "O4": {"Vzz_1e21_V_per_m2": 14.6, "asymmetry": 0.32, "isotope": "17O", "quadrupole_coupling_size_MHz": 9.02, "highest_NQR_line_MHz": 2.65}, "O5": {"Vzz_1e21_V_per_m2": -14.2, "asymmetry": 0.01, "isotope": "17O", "quadrupole_coupling_size_MHz": 8.78, "highest_NQR_line_MHz": 2.63}, "O6": {"Vzz_1e21_V_per_m2": 15.2, "asymmetry": 0.54, "isotope": "17O", "quadrupole_coupling_size_MHz": 9.39, "highest_NQR_line_MHz": 2.68}, "Cl": {"Vzz_1e21_V_per_m2": 34.5, "asymmetry": 0.12, "Vzz_axis": "towards a neighbouring C", "isotope": "35Cl", "quadrupole_coupling_size_MHz": 68.1, "highest_NQR_line_MHz": 34.1}}}, "structure": {"cell": {"a": 9.197, "b": 8.451, "c": 9.262, "beta": 93.48}, "sites": [["C", "2a", 0.0247, 0, 0.2482], ["C", "2a", 0.0357, 0.1599, 0.9863], ["C", "2a", 0.0932, 0.6591, 0.9426], ["C", "2a", 0.0955, 0.5822, 0.8108], ["C", "2a", 0.1252, 0.4219, 0.3464], ["C", "2a", 0.1518, 0.0006, 0.1749], ["C", "2a", 0.1599, 0.0838, 0.0452], ["C", "2a", 0.2669, 0.1158, 0.698], ["C", "2a", 0.2883, 0.4152, 0.3746], ["C", "2a", 0.3044, 0.0929, 0.9772], ["C", "2a", 0.3105, 0.1935, 0.8406], ["C", "2a", 0.3334, 0.9245, 0.5307], ["C", "2a", 0.3689, 0.3161, 0.1549], ["C", "2a", 0.4258, 0.1728, 0.0764], ["C", "2a", 0.4681, 0.2478, 0.8451], ["H", "2a", 0.018, 0.9376, 0.3498], ["H", "2a", 0.0367, 0.2212, 0.8836], ["H", "2a", 0.0752, 0.3124, 0.3812], ["H", "2a", 0.0817, 0.5201, 0.4072], ["H", "2a", 0.0957, 0.4418, 0.2319], ["H", "2a", 0.1903, 0.7162, 0.9893], ["H", "2a", 0.2232, 0.8777, 0.514], ["H", "2a", 0.2465, 0.9366, 0.2194], ["H", "2a", 0.2453, 0.3008, 0.8487], ["H", "2a", 0.3188, 0.3858, 0.4866], ["H", "2a", 0.3412, 0.5249, 0.3444], ["H", "2a", 0.3526, 0.0143, 0.4496], ["H", "2a", 0.344, 0.9738, 0.9548], ["H", "2a", 0.413, 0.8301, 0.5275], ["H", "2a", 0.481, 0.0897, 0.1506], ["O", "2a", 0.169, 0.1613, 0.6153], ["O", "2a", 0.3432, 0.4402, 0.0935], ["O", "2a", 0.3537, -0.0066, 0.6731], ["O", "2a", 0.3511, 0.2863, 0.2932], ["O", "2a", 0.4665, 0.8016, 0.2522], ["O", "2a", 0.4704, 0.7309, 0.0203], ["Cl", "2a", 0.2526, 0.5897, 0.7152]], "relaxed_in": "r²SCAN+rVV10", "starting_structure": "a measured one from the Crystallography Open Database"}, "ground_state": {"method": "r²SCAN+rVV10", "program": "dft", "energy_above_hull_meV_per_atom": 226, "magnetic_order": "none"}, "notes_on_the_results": {"notes": ["Among the atoms of Cl, Vzz lies along 2 different directions.", "By Löwdin's projections, Cl's p orbital along the axis of Vzz holds 1.29 electrons, and the two across it 1.94 each on average. These counts move charge from anions to cations, so they compare only between sites with like neighbours, and to about 0.03 electron. In our tests such counts followed large changes of a gradient, but not always those of about 10%.", "Where the asymmetry is near 1, Vzz's sign and axis say little."]}, "run_times": {"this_property": ["r²SCAN+rVV10 single point with electric field gradients (74 atoms, 54 k-points): 55 s on 16 vCPUs (Intel Xeon).", "r²SCAN+rVV10 single point (74 atoms, 54 k-points): 57 s on 16 vCPUs (Intel Xeon).", "Together these used 30 vCPU-minutes."]}}